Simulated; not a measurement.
{"material": "amorphous Si₃N₄ on Ge", "family": "amorphous insulators on silicon, germanium and other cubic channels", "design": {"channel": "Ge", "host": "Si", "guest": null, "share": 0.3, "nitrogen": 1}, "what": "one periodic stack of amorphous Si₃N₄ and Ge(001), with two interfaces", "formula": "Ge88N108Si73", "method": "A stack is periodic, with two abrupt interfaces on Ge(001), and has no native oxide, interlayer, hydrogen or fixed charge. The insulator has just enough extra anions to take the electrons of the faces' cut bonds. The insulator was melted and quenched between the faces by the learned potential PET-MAD, with every mass set to 25 u, under restraints that keep the channel whole, its back bonds free of anions, the anions apart and the film unpolarised. Then r²SCAN relaxed it for up to about eight steps at one k-point, with the channel's inner planes held, and lined up the two sides by the potentials at their atoms. The insulator's edges are medians over 4 cells of the glass alone, which PET-MAD quenched and r²SCAN relaxed. They are from PBE0 with 1/ε∞ of exact exchange, in one snapshot of PET-MAD's zero-point and 300 K vibrations. The channel's edges are HSE06's at r²SCAN's lattice, with the valence edge raised as spin–orbit coupling raises r²SCAN's. The code is our DFT code, but for the channel's lattice and spin–orbit shift and the glass's ε∞, which are VASP's.", "check_against_measurements": {"summary": "This method failed its check, against internal photoemission from one group on 12 channels and photoemission from seven groups on silicon. Between channels, a change in the insulator's conduction edge over the channel's valence edge was 0.68 eV off (root mean square), where 0.5 was allowed and predicting no change gives 0.70. A change of insulator was 0.69 eV off for electrons, against 0.64, and 0.87 for holes, against 0.92. Without silica, both were about twice as far off as predicting no change. Against internal photoemission, the conduction edges of insulators other than silica lay 0.5 eV too low on silicon, on average, and 0.5 eV too high on germanium. Barriers for holes were 0.7 eV too high on average, and Al₂O₃'s and HfO₂'s on silicon 0.9 to 2.3 eV too high. Nine of the alloy channels weren't compared, SiGe among them. The channel's gap, which the barrier for electrons subtracts, is unchecked, as are the density, the permittivity and the bonds.", "properties": {}}, "caveats": ["The potential feels no long-range field, and it sets where the ions near the interface end up, and so the interface's dipole. Melting eight pairs again in r²SCAN moved their mean barriers by up to 0.7 eV, and the standard errors leave that out.", "A stack has a gap if r²SCAN gives it over 0.3 eV at its one k-point. The others are averaged in, and the mean is unsound if they are the majority.", "By our own rule, a cell is partly crystallised if its cations' strongest Bragg peak is over half a perfect crystal's. Glassy ones have 0.15 to 0.4 of it, and some lie between.", "The hybrid's gaps of these glasses can miss those of real films by about 2 eV either way. Silica's is 9.9 eV against a measured 8.9 (Afanas'ev and Stesmans, 2000)."], "this_stack": {"electron_barrier_ev": null, "hole_barrier_ev": null, "r2scan_gap_at_one_k_point_ev": 0.064}, "mean_of_all_stacks": {"electron_barrier_ev": null, "hole_barrier_ev": null, "percent_with_a_gap": 10.0}, "partly_crystallised": false, "strongest_bragg_peak_of_the_cations": 0.221, "mean_atom_of_the_channel_faces": {"bonds_to_insulator_anions": 2.0, "bonds_to_insulator_cations": 0.25, "bonds_along_the_face": 0.125, "share_with_under_four_bonds": 0.125}, "largest_force_left_ev_angstrom": 0.084, "quench_ps": 13.8, "structure_from_learned_potential": {"lattice_angstrom": [[11.361, 0.0, 0.0], [0.0, 11.361, 0.0], [0.0, 0.0, 32.262]], "sites_fractional": [["Ge", 0.9721, 0.0073, 0.442], ["Ge", 0.274, 0.2732, 0.4272], ["Ge", 0.9644, 0.5083, 0.4585], ["Ge", 0.2716, 0.774, 0.4352], ["Ge", 0.4839, 0.9878, 0.4426], ["Ge", 0.7618, 0.301, 0.4394], ["Ge", 0.4407, 0.4497, 0.4419], ["Ge", 0.7844, 0.7642, 0.4567], ["Ge", 0.1113, 0.393, 0.4021], ["Ge", 0.3851, 0.1207, 0.3909], ["Ge", 0.1212, 0.8926, 0.3981], ["Ge", 0.373, 0.6174, 0.3967], ["Ge", 0.6119, 0.3899, 0.3955], ["Ge", 0.8673, 0.144, 0.3969], ["Ge", 0.6351, 0.87, 0.4051], ["Ge", 0.8776, 0.6322, 0.4022], ["Ge", 0.0029, 0.256, 0.3539], ["Ge", 0.2489, 0.0009, 0.3506], ["Ge", 0.0038, 0.7546, 0.3551], ["Ge", 0.243, 0.5016, 0.3528], ["Ge", 0.5094, 0.2537, 0.3499], ["Ge", 0.7484, 0.0014, 0.3555], ["Ge", 0.5056, 0.7499, 0.3558], ["Ge", 0.751, 0.5079, 0.3544], ["Ge", 0.125, 0.125, 0.3081], ["Ge", 0.375, 0.375, 0.3081], ["Ge", 0.125, 0.625, 0.3081], ["Ge", 0.375, 0.875, 0.3081], ["Ge", 0.625, 0.125, 0.3081], ["Ge", 0.875, 0.375, 0.3081], ["Ge", 0.625, 0.625, 0.3081], ["Ge", 0.875, 0.875, 0.3081], ["Ge", 0.0, 0.0, 0.2641], ["Ge", 0.25, 0.25, 0.2641], ["Ge", 0.0, 0.5, 0.2641], ["Ge", 0.25, 0.75, 0.2641], ["Ge", 0.5, 0.0, 0.2641], ["Ge", 0.75, 0.25, 0.2641], ["Ge", 0.5, 0.5, 0.2641], ["Ge", 0.75, 0.75, 0.2641], ["Ge", 0.125, 0.375, 0.2201], ["Ge", 0.375, 0.125, 0.2201], ["Ge", 0.125, 0.875, 0.2201], ["Ge", 0.375, 0.625, 0.2201], ["Ge", 0.625, 0.375, 0.2201], ["Ge", 0.875, 0.125, 0.2201], ["Ge", 0.625, 0.875, 0.2201], ["Ge", 0.875, 0.625, 0.2201], ["Ge", 0.0, 0.25, 0.1761], ["Ge", 0.25, 0.0, 0.1761], ["Ge", 0.0, 0.75, 0.1761], ["Ge", 0.25, 0.5, 0.1761], ["Ge", 0.5, 0.25, 0.1761], ["Ge", 0.75, 0.0, 0.1761], ["Ge", 0.5, 0.75, 0.1761], ["Ge", 0.75, 0.5, 0.1761], ["Ge", 0.125, 0.125, 0.1321], ["Ge", 0.375, 0.375, 0.1321], ["Ge", 0.125, 0.625, 0.1321], ["Ge", 0.375, 0.875, 0.1321], ["Ge", 0.625, 0.125, 0.1321], ["Ge", 0.875, 0.375, 0.1321], ["Ge", 0.625, 0.625, 0.1321], ["Ge", 0.875, 0.875, 0.1321], ["Ge", 0.9958, 0.0041, 0.0913], ["Ge", 0.2536, 0.2522, 0.086], ["Ge", 0.9976, 0.5005, 0.0872], ["Ge", 0.2498, 0.754, 0.0889], ["Ge", 0.5036, 0.9936, 0.0889], ["Ge", 0.7522, 0.2549, 0.0855], ["Ge", 0.4955, 0.5024, 0.0894], ["Ge", 0.7459, 0.7581, 0.0881], ["Ge", 0.1335, 0.389, 0.0424], ["Ge", 0.3852, 0.1173, 0.0461], ["Ge", 0.1212, 0.8844, 0.0501], ["Ge", 0.383, 0.6356, 0.0462], ["Ge", 0.6162, 0.3868, 0.0424], ["Ge", 0.9011, 0.1382, 0.0444], ["Ge", 0.6206, 0.8784, 0.0392], ["Ge", 0.874, 0.6362, 0.046], ["Ge", 0.0451, 0.2505, 0.9926], ["Ge", 0.2396, 0.01, 0.0049], ["Ge", 0.008, 0.7627, 0.0], ["Ge", 0.2379, 0.5478, 0.9998], ["Ge", 0.5071, 0.2386, 0.9995], ["Ge", 0.7438, 0.0375, 0.007], ["Ge", 0.5359, 0.7057, 0.9985], ["Ge", 0.707, 0.5567, 0.0036], ["N", 0.5728, 0.113, 0.9108], ["Si", 0.6421, 0.8281, 0.7941], ["Si", 0.2392, 0.2297, 0.9441], ["N", 0.3875, 0.8289, 0.5575], ["Si", 0.8902, 0.625, 0.5427], ["N", 0.6543, 0.1403, 0.5611], ["N", 0.8823, 0.7456, 0.9596], ["N", 0.19, 0.6553, 0.5629], ["N", 0.3433, 0.4237, 0.5569], ["Si", 0.5277, 0.1935, 0.5849], ["Si", 0.5872, 0.4277, 0.7271], ["N", 0.1248, 0.6598, 0.9847], ["Si", 0.1767, 0.1037, 0.4902], ["Si", 0.8992, 0.2376, 0.8427], ["Si", 0.3643, 0.8155, 0.6645], ["Si", 0.2222, 0.5096, 0.5726], ["Si", 0.05, 0.0656, 0.7938], ["N", 0.6635, 0.3763, 0.7722], ["Si", 0.1444, 0.8946, 0.93], ["N", 0.2511, 0.906, 0.6753], ["Si", 0.8241, 0.511, 0.6145], ["N", 0.6881, 0.4755, 0.8528], ["Si", 0.9898, 0.415, 0.6941], ["Si", 0.7339, 0.6768, 0.7171], ["N", 0.3755, 0.6765, 0.7777], ["Si", 0.3243, 0.855, 0.508], ["Si", 0.5312, 0.432, 0.8565], ["Si", 0.9948, 0.9711, 0.8589], ["N", 0.1775, 0.8871, 0.5978], ["Si", 0.4888, 0.401, 0.5327], ["Si", 0.2484, 0.0656, 0.8608], ["Si", 0.6253, 0.8881, 0.6476], ["N", 0.5148, 0.9389, 0.9628], ["N", 0.5295, 0.3051, 0.6169], ["N", 0.896, 0.6653, 0.5955], ["Si", 0.9471, 0.6038, 0.7633], ["Si", 0.3029, 0.5741, 0.6586], ["N", 0.6435, 0.4013, 0.5492], ["Si", 0.1114, 0.8114, 0.7902], ["Si", 0.2427, 0.3053, 0.5579], ["Si", 0.7741, 0.3534, 0.522], ["N", 0.2155, 0.4847, 0.6278], ["Si", 0.4053, 0.8595, 0.9424], ["N", 0.968, 0.1076, 0.8359], ["N", 0.4478, 0.4713, 0.7422], ["Si", 0.6513, 0.2123, 0.8827], ["Si", 0.3853, 0.1189, 0.5285], ["Si", 0.3981, 0.5924, 0.9167], ["Si", 0.1062, 0.1639, 0.7033], ["N", 0.1208, 0.3171, 0.688], ["N", 0.7568, 0.5309, 0.9485], ["N", 0.8079, 0.6725, 0.8864], ["N", 0.8821, 0.7011, 0.7286], ["N", 0.2419, 0.8187, 0.8201], ["N", 0.34, 0.955, 0.7606], ["N", 0.7512, 0.1707, 0.8468], ["Si", 0.7663, 0.6138, 0.8397], ["Si", 0.9735, 0.6716, 0.6389], ["N", 0.8887, 0.2988, 0.6973], ["Si", 0.9689, 0.8324, 0.7129], ["N", 0.0242, 0.9146, 0.9612], ["Si", 0.3693, 0.8265, 0.7882], ["Si", 0.6014, 0.1662, 0.5125], ["N", 0.0244, 0.7977, 0.662], ["Si", 0.1264, 0.9178, 0.6466], ["N", 0.3648, 0.2419, 0.7862], ["N", 0.9355, 0.336, 0.8769], ["Si", 0.7652, 0.2703, 0.9605], ["N", 0.8767, 0.9409, 0.7122], ["Si", 0.9785, 0.3615, 0.5664], ["Si", 0.8542, 0.2474, 0.6424], ["N", 0.8367, 0.4166, 0.4746], ["N", 0.2517, 0.5885, 0.7095], ["N", 0.4274, 0.7696, 0.71], ["N", 0.4496, 0.7104, 0.9479], ["N", 0.0248, 0.0871, 0.4897], ["N", 0.4102, 0.057, 0.8452], ["Si", 0.6726, 0.4695, 0.9112], ["Si", 0.3401, 0.5781, 0.8172], ["Si", 0.2309, 0.9504, 0.724], ["Si", 0.5965, 0.593, 0.6597], ["N", 0.7812, 0.3637, 0.6235], ["Si", 0.2696, 0.7705, 0.8694], ["N", 0.4519, 0.5674, 0.6702], ["Si", 0.8725, 0.6202, 0.9304], ["N", 0.018, 0.9153, 0.81], ["Si", 0.111, 0.7072, 0.5187], ["Si", 0.7109, 0.0944, 0.8013], ["N", 0.4023, 0.2583, 0.9545], ["Si", 0.2935, 0.1081, 0.7717], ["Si", 0.6235, 0.9788, 0.9308], ["N", 0.0032, 0.5387, 0.9242], ["N", 0.1223, 0.3234, 0.9427], ["Si", 0.4647, 0.1814, 0.8201], ["N", 0.4929, 0.4857, 0.4906], ["N", 0.8698, 0.4754, 0.5598], ["N", 0.2424, 0.4823, 0.7882], ["N", 0.0234, 0.4921, 0.7378], ["N", 0.6314, 0.9015, 0.8838], ["N", 0.2299, 0.7437, 0.4898], ["Si", 0.4826, 0.9294, 0.5875], ["N", 0.2692, 0.5408, 0.9409], ["N", 0.4314, 0.0696, 0.5779], ["Si", 0.3676, 0.395, 0.7786], ["N", 0.1569, 0.7534, 0.9055], ["N", 0.8063, 0.7371, 0.5182], ["Si", 0.1229, 0.9494, 0.5541], ["N", 0.4308, 0.459, 0.8225], ["N", 0.7657, 0.9769, 0.9535], ["N", 0.5756, 0.2912, 0.7066], ["Si", 0.3981, 0.6134, 0.7271], ["N", 0.5211, 0.4994, 0.9051], ["Si", 0.1358, 0.6204, 0.933], ["N", 0.718, 0.9545, 0.7838], ["N", 0.5027, 0.852, 0.8128], ["Si", 0.7532, 0.9879, 0.7304], ["N", 0.4975, 0.0658, 0.4927], ["N", 0.8157, 0.1143, 0.6271], ["N", 0.6692, 0.5439, 0.7058], ["N", 0.2552, 0.2, 0.5214], ["N", 0.7244, 0.7517, 0.8265], ["Si", 0.1592, 0.3471, 0.6379], ["N", 0.8435, 0.0008, 0.5448], ["Si", 0.6428, 0.3911, 0.6039], ["N", 0.2694, 0.9098, 0.9607], ["N", 0.6737, 0.1848, 0.9892], ["N", 0.1926, 0.0949, 0.8113], ["N", 0.884, 0.9012, 0.8862], ["N", 0.9061, 0.308, 0.9634], ["N", 0.5168, 0.2745, 0.8629], ["N", 0.109, 0.8678, 0.7396], ["Si", 0.78, 0.4138, 0.8001], ["N", 0.1738, 0.1433, 0.9821], ["N", 0.8834, 0.3056, 0.7935], ["N", 0.9433, 0.5273, 0.6555], ["N", 0.2208, 0.2394, 0.6073], ["Si", 0.8871, 0.8709, 0.5202], ["N", 0.8962, 0.2592, 0.54], ["N", 0.7619, 0.1429, 0.7495], ["N", 0.7041, 0.2432, 0.4877], ["N", 0.0046, 0.291, 0.6168], ["N", 0.8424, 0.5519, 0.799], ["N", 0.6675, 0.5432, 0.6174], ["Si", 0.4883, 0.9225, 0.8587], ["N", 0.8765, 0.8965, 0.467], ["N", 0.0567, 0.0795, 0.5685], ["Si", 0.6314, 0.2371, 0.7489], ["Si", 0.4394, 0.1909, 0.9082], ["N", 0.015, 0.1449, 0.7479], ["N", 0.0057, 0.6066, 0.505], ["N", 0.3773, 0.8663, 0.8893], ["N", 0.4747, 0.8784, 0.6375], ["N", 0.338, 0.6349, 0.8673], ["N", 0.6541, 0.7419, 0.671], ["Si", 0.2698, 0.7657, 0.5877], ["N", 0.6484, 0.9351, 0.5985], ["N", 0.479, 0.2462, 0.5336], ["N", 0.6297, 0.951, 0.6987], ["Si", 0.0899, 0.1555, 0.6118], ["N", 0.1322, 0.9853, 0.8859], ["Si", 0.9956, 0.379, 0.9206], ["N", 0.2195, 0.1273, 0.4415], ["Si", 0.5667, 0.8166, 0.7123], ["Si", 0.8896, 0.229, 0.7456], ["Si", 0.1598, 0.5554, 0.7515], ["N", 0.0342, 0.8387, 0.5332], ["Si", 0.9419, 0.1149, 0.5342], ["N", 0.2907, 0.1691, 0.8978], ["Si", 0.8883, 0.89, 0.9403], ["N", 0.5763, 0.1485, 0.7889], ["N", 0.0768, 0.6645, 0.7813], ["Si", 0.7603, 0.8176, 0.8721], ["N", 0.2393, 0.9811, 0.5182], ["N", 0.3908, 0.8666, 0.4606], ["Si", 0.7495, 0.0485, 0.5863], ["N", 0.0849, 0.0713, 0.6567], ["N", 0.3028, 0.7087, 0.6339], ["N", 0.1214, 0.4031, 0.5541], ["N", 0.2288, 0.1054, 0.7242], ["N", 0.6929, 0.3195, 0.9179], ["N", 0.6396, 0.7484, 0.7506]]}, "structure_after_r2scan": {"lattice_angstrom": [[11.361, 0.0, 0.0], [0.0, 11.361, 0.0], [0.0, 0.0, 32.262]], "sites_fractional": [["Ge", 0.974, 0.9948, 0.436], ["Ge", 0.2892, 0.291, 0.4497], ["Ge", 0.9681, 0.4978, 0.4546], ["Ge", 0.2739, 0.7637, 0.4315], ["Ge", 0.4911, 0.9712, 0.4386], ["Ge", 0.7675, 0.2892, 0.4357], ["Ge", 0.4719, 0.4679, 0.4396], ["Ge", 0.7896, 0.7547, 0.4519], ["Ge", 0.1188, 0.3824, 0.409], ["Ge", 0.365, 0.0902, 0.3947], ["Ge", 0.1188, 0.8766, 0.3954], ["Ge", 0.3764, 0.6143, 0.393], ["Ge", 0.6144, 0.3729, 0.3926], ["Ge", 0.8713, 0.1368, 0.3934], ["Ge", 0.6419, 0.8628, 0.4026], ["Ge", 0.8762, 0.6188, 0.4], ["Ge", 0.0084, 0.2578, 0.3548], ["Ge", 0.2394, 0.9888, 0.348], ["Ge", 0.9962, 0.7454, 0.3534], ["Ge", 0.2398, 0.4936, 0.354], ["Ge", 0.4886, 0.2394, 0.3531], ["Ge", 0.7482, 0.9985, 0.3535], ["Ge", 0.5069, 0.7498, 0.3543], ["Ge", 0.7467, 0.5015, 0.3529], ["Ge", 0.125, 0.125, 0.3081], ["Ge", 0.375, 0.375, 0.3081], ["Ge", 0.125, 0.625, 0.3081], ["Ge", 0.375, 0.875, 0.3081], ["Ge", 0.625, 0.125, 0.3081], ["Ge", 0.875, 0.375, 0.3081], ["Ge", 0.625, 0.625, 0.3081], ["Ge", 0.875, 0.875, 0.3081], ["Ge", 0.0, 0.0, 0.2641], ["Ge", 0.25, 0.25, 0.2641], ["Ge", 0.0, 0.5, 0.2641], ["Ge", 0.25, 0.75, 0.2641], ["Ge", 0.5, 0.0, 0.2641], ["Ge", 0.75, 0.25, 0.2641], ["Ge", 0.5, 0.5, 0.2641], ["Ge", 0.75, 0.75, 0.2641], ["Ge", 0.125, 0.375, 0.2201], ["Ge", 0.375, 0.125, 0.2201], ["Ge", 0.125, 0.875, 0.2201], ["Ge", 0.375, 0.625, 0.2201], ["Ge", 0.625, 0.375, 0.2201], ["Ge", 0.875, 0.125, 0.2201], ["Ge", 0.625, 0.875, 0.2201], ["Ge", 0.875, 0.625, 0.2201], ["Ge", 0.0, 0.25, 0.1761], ["Ge", 0.25, 0.0, 0.1761], ["Ge", 0.0, 0.75, 0.1761], ["Ge", 0.25, 0.5, 0.1761], ["Ge", 0.5, 0.25, 0.1761], ["Ge", 0.75, 0.0, 0.1761], ["Ge", 0.5, 0.75, 0.1761], ["Ge", 0.75, 0.5, 0.1761], ["Ge", 0.125, 0.125, 0.1321], ["Ge", 0.375, 0.375, 0.1321], ["Ge", 0.125, 0.625, 0.1321], ["Ge", 0.375, 0.875, 0.1321], ["Ge", 0.625, 0.125, 0.1321], ["Ge", 0.875, 0.375, 0.1321], ["Ge", 0.625, 0.625, 0.1321], ["Ge", 0.875, 0.875, 0.1321], ["Ge", 0.9992, 0.0003, 0.0899], ["Ge", 0.2562, 0.2473, 0.0854], ["Ge", 0.0022, 0.4963, 0.0862], ["Ge", 0.2532, 0.7491, 0.0878], ["Ge", 0.5067, 0.9919, 0.0896], ["Ge", 0.7539, 0.2529, 0.0839], ["Ge", 0.4958, 0.504, 0.0872], ["Ge", 0.7536, 0.7503, 0.0888], ["Ge", 0.1374, 0.3823, 0.0399], ["Ge", 0.3853, 0.1082, 0.044], ["Ge", 0.1211, 0.8746, 0.0479], ["Ge", 0.3917, 0.6443, 0.0411], ["Ge", 0.6183, 0.3866, 0.0394], ["Ge", 0.9035, 0.134, 0.042], ["Ge", 0.6309, 0.875, 0.0436], ["Ge", 0.8752, 0.6285, 0.0434], ["Ge", 0.0482, 0.2422, 0.9903], ["Ge", 0.2402, 0.9968, 0.002], ["Ge", 0.0091, 0.7521, 0.9962], ["Ge", 0.2433, 0.5431, 0.9971], ["Ge", 0.5079, 0.2326, 0.9979], ["Ge", 0.7459, 0.029, 0.0052], ["Ge", 0.5447, 0.7307, 0.9898], ["Ge", 0.7048, 0.5596, 0.9988], ["N", 0.5684, 0.0917, 0.9089], ["Si", 0.6438, 0.8121, 0.7899], ["Si", 0.2397, 0.2145, 0.941], ["N", 0.3916, 0.8178, 0.5531], ["Si", 0.892, 0.6133, 0.5382], ["N", 0.657, 0.129, 0.5564], ["N", 0.8824, 0.73, 0.9553], ["N", 0.1931, 0.6441, 0.5582], ["N", 0.3441, 0.4118, 0.5504], ["Si", 0.5295, 0.1824, 0.5797], ["Si", 0.5897, 0.4114, 0.722], ["N", 0.124, 0.6473, 0.9811], ["Si", 0.1863, 0.0892, 0.481], ["Si", 0.8986, 0.2208, 0.8395], ["Si", 0.3667, 0.802, 0.6604], ["Si", 0.2242, 0.4984, 0.5677], ["Si", 0.0509, 0.0499, 0.7895], ["N", 0.667, 0.3611, 0.7665], ["Si", 0.144, 0.8807, 0.9257], ["N", 0.2524, 0.8912, 0.6707], ["Si", 0.8281, 0.4966, 0.61], ["N", 0.69, 0.4575, 0.8481], ["Si", 0.9927, 0.3987, 0.6891], ["Si", 0.7361, 0.6613, 0.7124], ["N", 0.3785, 0.6592, 0.7732], ["Si", 0.3319, 0.8416, 0.5039], ["Si", 0.5322, 0.4135, 0.8524], ["Si", 0.9941, 0.9548, 0.8546], ["N", 0.1835, 0.8768, 0.5924], ["Si", 0.4942, 0.3917, 0.5298], ["Si", 0.2483, 0.0507, 0.8568], ["Si", 0.6266, 0.8756, 0.6434], ["N", 0.5223, 0.8943, 0.9593], ["N", 0.5307, 0.2945, 0.6115], ["N", 0.8992, 0.6503, 0.5907], ["Si", 0.9483, 0.5871, 0.7583], ["Si", 0.3058, 0.5601, 0.6538], ["N", 0.6474, 0.3885, 0.5449], ["Si", 0.1116, 0.7949, 0.7856], ["Si", 0.2431, 0.2945, 0.5524], ["Si", 0.7787, 0.3441, 0.5178], ["N", 0.2186, 0.4712, 0.6223], ["Si", 0.3984, 0.8357, 0.9367], ["N", 0.9669, 0.0908, 0.8312], ["N", 0.4496, 0.4524, 0.7365], ["Si", 0.6507, 0.1917, 0.8807], ["Si", 0.3894, 0.1052, 0.5224], ["Si", 0.3949, 0.5725, 0.9124], ["Si", 0.1084, 0.1486, 0.6987], ["N", 0.124, 0.3016, 0.6824], ["N", 0.7557, 0.5165, 0.9444], ["N", 0.8119, 0.6554, 0.8816], ["N", 0.8852, 0.684, 0.7226], ["N", 0.2421, 0.8002, 0.8152], ["N", 0.34, 0.9375, 0.756], ["N", 0.7504, 0.1523, 0.844], ["Si", 0.7679, 0.5974, 0.8354], ["Si", 0.9757, 0.6573, 0.6345], ["N", 0.892, 0.282, 0.6924], ["Si", 0.9705, 0.817, 0.708], ["N", 0.0246, 0.8987, 0.9573], ["Si", 0.3705, 0.8091, 0.7838], ["Si", 0.6055, 0.1556, 0.5078], ["N", 0.0266, 0.7846, 0.6565], ["Si", 0.1289, 0.9039, 0.6415], ["N", 0.3673, 0.2242, 0.7814], ["N", 0.935, 0.3199, 0.8734], ["Si", 0.7652, 0.2602, 0.9586], ["N", 0.8771, 0.9248, 0.7069], ["Si", 0.9813, 0.3484, 0.5615], ["Si", 0.8576, 0.2335, 0.6379], ["N", 0.8378, 0.4073, 0.4698], ["N", 0.2533, 0.5716, 0.7045], ["N", 0.43, 0.7529, 0.7054], ["N", 0.4425, 0.6895, 0.9428], ["N", 0.0353, 0.0778, 0.4819], ["N", 0.4088, 0.0394, 0.8397], ["Si", 0.6721, 0.4517, 0.9075], ["Si", 0.3419, 0.56, 0.8126], ["Si", 0.2312, 0.9343, 0.7195], ["Si", 0.5985, 0.5789, 0.655], ["N", 0.7854, 0.3488, 0.618], ["Si", 0.2687, 0.7523, 0.8647], ["N", 0.454, 0.552, 0.6648], ["Si", 0.8728, 0.6047, 0.9264], ["N", 0.0186, 0.8986, 0.8057], ["Si", 0.1139, 0.6968, 0.5147], ["Si", 0.7128, 0.0784, 0.7977], ["N", 0.4017, 0.2434, 0.9517], ["Si", 0.2945, 0.09, 0.7675], ["Si", 0.6253, 0.9572, 0.9278], ["N", 0.0027, 0.5229, 0.9209], ["N", 0.1227, 0.3077, 0.9388], ["Si", 0.4656, 0.1642, 0.8161], ["N", 0.4976, 0.4904, 0.4911], ["N", 0.8717, 0.4616, 0.5541], ["N", 0.2462, 0.4657, 0.7828], ["N", 0.0248, 0.4755, 0.7327], ["N", 0.6322, 0.8846, 0.8798], ["N", 0.2328, 0.7347, 0.486], ["Si", 0.4848, 0.919, 0.5836], ["N", 0.2666, 0.5251, 0.9375], ["N", 0.4328, 0.059, 0.5723], ["Si", 0.3705, 0.3772, 0.7737], ["N", 0.1586, 0.7382, 0.9018], ["N", 0.8113, 0.7272, 0.5128], ["Si", 0.1297, 0.9401, 0.5488], ["N", 0.4345, 0.4413, 0.8174], ["N", 0.765, 0.9609, 0.9513], ["N", 0.5853, 0.2747, 0.7007], ["Si", 0.3995, 0.5963, 0.7228], ["N", 0.521, 0.4821, 0.9003], ["Si", 0.1346, 0.6048, 0.9296], ["N", 0.7197, 0.9384, 0.7796], ["N", 0.5042, 0.836, 0.8082], ["Si", 0.7547, 0.9716, 0.7263], ["N", 0.5018, 0.0559, 0.4872], ["N", 0.8227, 0.1006, 0.6213], ["N", 0.67, 0.5292, 0.7008], ["N", 0.2584, 0.1996, 0.5105], ["N", 0.7245, 0.7349, 0.8225], ["Si", 0.1637, 0.3331, 0.6327], ["N", 0.8485, 0.9918, 0.5387], ["Si", 0.6465, 0.378, 0.5995], ["N", 0.2704, 0.8992, 0.9561], ["N", 0.6724, 0.1734, 0.9866], ["N", 0.1935, 0.0786, 0.807], ["N", 0.8836, 0.8856, 0.8825], ["N", 0.9073, 0.2951, 0.9602], ["N", 0.5169, 0.255, 0.8598], ["N", 0.1094, 0.8508, 0.7348], ["Si", 0.7805, 0.3977, 0.7964], ["N", 0.1748, 0.1309, 0.9797], ["N", 0.8825, 0.2882, 0.79], ["N", 0.9477, 0.5109, 0.6499], ["N", 0.2232, 0.2258, 0.6005], ["Si", 0.8921, 0.8611, 0.5151], ["N", 0.9029, 0.2473, 0.5335], ["N", 0.764, 0.1268, 0.7452], ["N", 0.7082, 0.2328, 0.4835], ["N", 0.008, 0.2772, 0.6113], ["N", 0.8421, 0.5364, 0.7938], ["N", 0.6721, 0.5293, 0.613], ["Si", 0.4881, 0.9067, 0.854], ["N", 0.8809, 0.886, 0.462], ["N", 0.0637, 0.0703, 0.5618], ["Si", 0.6345, 0.2205, 0.7444], ["Si", 0.4393, 0.1766, 0.906], ["N", 0.0168, 0.1298, 0.7433], ["N", 0.0085, 0.5967, 0.501], ["N", 0.3762, 0.8499, 0.8839], ["N", 0.4758, 0.8673, 0.633], ["N", 0.3363, 0.6158, 0.8625], ["N", 0.6554, 0.7281, 0.6661], ["Si", 0.274, 0.7533, 0.5833], ["N", 0.6499, 0.9255, 0.5943], ["N", 0.4815, 0.2355, 0.5277], ["N", 0.631, 0.9357, 0.6946], ["Si", 0.0922, 0.142, 0.6065], ["N", 0.1315, 0.9703, 0.8815], ["Si", 0.9952, 0.3632, 0.9173], ["N", 0.2534, 0.1311, 0.4356], ["Si", 0.5689, 0.8003, 0.7082], ["Si", 0.8915, 0.2138, 0.7417], ["Si", 0.1613, 0.5384, 0.7467], ["N", 0.0404, 0.831, 0.5273], ["Si", 0.9492, 0.1044, 0.5276], ["N", 0.2923, 0.151, 0.8948], ["Si", 0.8875, 0.875, 0.9369], ["N", 0.579, 0.1349, 0.785], ["N", 0.0779, 0.6476, 0.776], ["Si", 0.761, 0.8001, 0.8681], ["N", 0.2504, 0.9759, 0.5124], ["N", 0.3963, 0.8516, 0.4565], ["Si", 0.7534, 0.0375, 0.5811], ["N", 0.0891, 0.0577, 0.651], ["N", 0.3053, 0.6955, 0.6293], ["N", 0.1232, 0.3927, 0.5484], ["N", 0.2301, 0.0891, 0.7197], ["N", 0.693, 0.3017, 0.9147], ["N", 0.6431, 0.7327, 0.7461]]}, "definitions": "The barrier for holes is the channel's valence edge less the insulator's, and that for electrons is the insulator's conduction edge less the channel's. By our own rule, the glass's valence edge passes over one filled level for every 20 anions, which in oxides usually puts it 0.2 to 0.7 eV under the highest, and with nitrogen can put it further. Its conduction edge passes over up to as many empty levels that are spread over fewer than ten atoms.", "notes_on_the_results": {"why_null": "Most of this design's stacks have no gap, so charge can cross their interfaces and pin the line-up. The mean barriers are left null, as are those of each stack with no gap."}, "run_times": ["r²SCAN and HSE06 on the channel's crystal in our DFT code (8 atoms): 44 s on 16 vCPUs (Intel Xeon).", "melt, quench and vibrations of the glass with PET-MAD, 6 runs (133 atoms): 1,193 to 2,616 s each on 4 vCPUs (AMD EPYC, Intel Xeon).", "r²SCAN relaxation of the glass in our DFT code, 4 runs (133 atoms): 79 to 290 s each on 16 vCPUs (AMD EPYC, Intel Xeon).", "levels of the glass in our DFT code, once with HSE06 and twice with dielectric-dependent PBE0, 4 runs (133 atoms): 159 to 554 s each on 16 vCPUs (AMD EPYC).", "r²SCAN relaxation of the glass in our DFT code, with no result, 2 runs: 426 to 489 s each on 16 vCPUs (AMD EPYC, Intel Xeon).", "melt and quench of the insulator on the channel with PET-MAD, 10 runs (269 atoms): 846 to 1,929 s each on 16 vCPUs (AMD EPYC, Intel Xeon).", "r²SCAN relaxation of the stack in our DFT code, 10 runs (269 atoms): 257 to 773 s each on 16 vCPUs (AMD EPYC, Intel Xeon)."]}